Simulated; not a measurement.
{"formula": "KTaO3", "space_group": "Pm-3m", "property": "the elastic constants, and the bulk, shear and Young's moduli", "method": {"name": "small strains, starting from the crystal as relaxed in rVV10", "program": "VASP 6.6.1", "run_in": "rVV10", "as_run": ["VASP strained the relaxed crystal, in rVV10."], "in_general": "The cell is strained slightly along each independent direction, its atoms are relaxed, and the elastic constants are read from the stresses, in the ground state's own method and magnetic order. The moduli are Hill's means for a dense polycrystal at 0 K. They say how a perfect crystal gives at first, and nothing of when it yields or breaks. Our DFT code, VASP or ABINIT gives the forces and stresses, and our own scripts fit the constants to them. Outside our DFT code they also relax the atoms, and they correct VASP's stress for its cutoff."}, "notes": ["VASP strained the relaxed crystal, in rVV10."], "values": {"bulk_modulus_in_GPa": 190, "shear_modulus_in_GPa": 122, "Young's_modulus_in_GPa": 301}, "structure": {"cell": {"a": 4.036}, "sites": [["K", "1a", 0, 0, 0], ["Ta", "1b", 0.5, 0.5, 0.5], ["O", "3c", 0, 0.5, 0.5]], "relaxed_in": "rVV10", "starting_structure": "a measured one from the Crystallography Open Database"}, "notes_on_the_results": {"notes": ["Elastic constants in GPa (atoms relaxed under strains of about 1%): C₁₁ = 419, C₁₂ = 76.2, C₄₄ = 96.5.", "A polycrystal, by Hill's mean: bulk modulus 190 GPa, shear modulus 122 GPa, Young's modulus 301 GPa, Poisson's ratio 0.24."]}, "run_times": {"this_calculation": ["The learned potential PET-OMat, finite-difference Hessian to precondition DFT's relaxation, 2 runs (5 atoms): 1 s each on 4 vCPUs (AMD EPYC).", "VASP, rVV10 relaxation in a fixed cell for the elastic constants, 2 runs (5 atoms, 7×7×7 k-mesh, 1 step): 28 s each on 16 vCPUs (AMD EPYC).", "Together these used 15 vCPU-minutes."]}}